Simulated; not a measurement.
{"formula": "Y2Fe3", "space_group": "Cmce", "property": "orbital make-up of the electronic states", "method": {"name": "r²SCAN, with Löwdin's projections of the states", "program": "our DFT code", "known_error": "In our tests on 61 crystals, our DFT code and VASP agreed within 0.05 eV on a centre and 1 point on a share nine times in ten, but another choice of orbitals often changes a share by 10 to 60% of itself, and typically moves a centre by 0.1 eV, or by 0.3 for an early metal's d and 0.7 for a metal's p."}, "notes": ["Our DFT code projects the states on free atoms' orbitals, made orthogonal by Löwdin's method, and our own script averages over energy, so counts and shares are approximate.", "A shell's centre is the mean energy of the middle 80% of its filled states, over all its element's atoms, and its marks are the means around their 10% and 90% points. Its count includes its share of the bonds, so a formally empty shell has one too.", "Energies are from the Fermi level, and states are counted down to −12 eV, or −17 for Y 4d. A shell may have gaps between its marks, so its centre is a mean and needn't be a level. Weight in a distant band can pull a mark far out, and the centre too.", "Densities of states are of both spins, and are converged to about 5%, except beside narrow peaks and in dips. Those at the Fermi level are averaged over about 0.1 eV, so beside a steep edge they take in its tail.", "The rest of the states lies in shells that aren't named, such as most elements' outer s, or in no orbital, as between the atoms. Most metals' empty p shells aren't projected on, so their neighbours' counts and shares take in part of that weight.", "The d shell of Y is wide enough to take in part of the neighbours' states, so its weight in the filled states and at the Fermi level can be too high.", "The remaining notes are on the crystal's structure and ground state.", "r²SCAN puts the magnetic metals Cr, Fe and Co too low in energy beside many of their compounds, so one that has been made can seem unstable, most of all where that element is among its competing phases.", "r²SCAN can give a metal moments that are too large, or that the real one lacks, and can choose the wrong order."], "values": {"filled_shells": {"Y 4d": {"electrons_per_atom": 2.3, "centre_eV": -1.77, "lower_mark_eV": -3.7, "upper_mark_eV": -0.3}, "Fe 3d": {"electrons_per_atom": 6.8, "centre_eV": -2.2, "lower_mark_eV": -3.7, "upper_mark_eV": -0.6}}, "states_at_the_fermi_level_per_eV_per_atom": 0.72, "mean_states_per_eV_per_atom_in_ranges_from_the_fermi_level": {"−1.5 to 0 eV": 1.23, "−0.3 to 0 eV": 0.94, "0 to 0.3 eV": 0.76, "0 to 1.5 eV": 0.88}, "shares_at_the_fermi_level_percent": {"Fe 3d": 49, "Y 4d": 32, "the rest": 19}, "states_at_the_fermi_level_per_eV_per_atom_of_its_element": {"Y 4d": 0.58, "Fe 3d": 0.59}}, "structure": {"cell": {"a": 4.958, "b": 9.961, "c": 7.711}, "sites": [["Y", "8f", 0, 0.1549, 0.4044], ["Fe", "4a", 0, 0, 0], ["Fe", "8e", 0.25, 0.4137, 0.25]], "relaxed_in": "r²SCAN", "starting_structure": "a calculated one from the Open Quantum Materials Database"}, "ground_state": {"method": "r²SCAN", "program": "our DFT code", "energy_above_hull_meV_per_atom": 110, "magnetic_order": "antiferromagnetic"}, "notes_on_the_results": {"notes": ["Within 1.5 eV of the Fermi level the density of states, per eV and atom and averaged over about 0.1 eV, is highest (1.44) at −1.35 eV. Within 1.5 eV of the Fermi level it is lowest (0.72) at the Fermi level."]}, "run_times": {"this_property": ["Our DFT code, r²SCAN single point with density of states (20 atoms, 140 k-points, 819-point k-mesh for the density of states, spin-polarised): 2.6 min on 16 vCPUs (AMD EPYC)."]}}